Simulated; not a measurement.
{"formula": "Sc4NiIrCu2", "space_group": "R-3m", "property": "orbital make-up of the electronic states", "method": {"name": "r²SCAN, with Löwdin's projections of the states", "program": "our DFT code", "known_error": "In our tests on 61 crystals, our DFT code and VASP agreed within 0.05 eV on a centre and 1 point on a share nine times in ten, but another choice of orbitals often changes a share by 10 to 60% of itself, and typically moves a centre by 0.1 eV, or by 0.3 for an early metal's d and 0.7 for a metal's p."}, "notes": ["Our DFT code projects the states on free atoms' orbitals, made orthogonal by Löwdin's method, and our own script averages over energy, so counts and shares are approximate.", "A shell's centre is the mean energy of the middle 80% of its filled states, over all its element's atoms, and its marks are the means around their 10% and 90% points. Its count includes its share of the bonds, so a formally empty shell has one too.", "Energies are from the Fermi level, and states are counted down to −12 eV, or −17 for Sc 3d. A shell may have gaps between its marks, so its centre is a mean and needn't be a level. Weight in a distant band can pull a mark far out, and the centre too.", "Densities of states are of both spins, and are converged to about 5%, except beside narrow peaks and in dips. Those at the Fermi level are averaged over about 0.1 eV, so beside a steep edge they take in its tail.", "The rest of the states lies in shells that aren't named, such as most elements' outer s, or in no orbital, as between the atoms. Most metals' empty p shells aren't projected on, so their neighbours' counts and shares take in part of that weight.", "The d shell of Sc is wide enough to take in part of the neighbours' states, so its weight in the filled states and at the Fermi level can be too high.", "These states are calculated without spin–orbit coupling, which would split Ir 5d."], "structure": {"cell": {"a": 4.535, "c": 22.247}, "sites": [["Sc", "6c", 0, 0, 0.1242], ["Sc", "6c", 0, 0, 0.3743], ["Ni", "3a", 0, 0, 0], ["Ir", "3b", 0, 0, 0.5], ["Cu", "6c", 0, 0, 0.2489]], "relaxed_in": "r²SCAN", "starting_structure": "a calculated one from the Alexandria database"}, "values": {"filled_shells": {"Sc 3d": {"electrons_per_atom": 1.9, "centre_eV": -2.24, "lower_mark_eV": -4.3, "upper_mark_eV": -0.3}, "Ni 3d": {"electrons_per_atom": 8.9, "centre_eV": -1.97, "lower_mark_eV": -2.6, "upper_mark_eV": -1.3}, "Ir 5d": {"electrons_per_atom": 8.1, "centre_eV": -2.97, "lower_mark_eV": -4.2, "upper_mark_eV": -2.0}, "Cu 3d": {"electrons_per_atom": 9.7, "centre_eV": -3.4, "lower_mark_eV": -3.9, "upper_mark_eV": -2.5}}, "states_at_the_fermi_level_per_eV_per_atom": 0.57, "mean_states_per_eV_per_atom_in_ranges_from_the_fermi_level": {"−1.5 to 0 eV": 0.52, "−0.3 to 0 eV": 0.64, "0 to 0.3 eV": 0.62, "0 to 1.5 eV": 0.72}, "shares_at_the_fermi_level_percent": {"Sc 3d": 50, "Ni 3d": 10, "Cu 3d": 5, "Ir 5d": 4, "the rest": 31}, "states_at_the_fermi_level_per_eV_per_atom_of_its_element": {"Sc 3d": 0.57, "Ni 3d": 0.45, "Ir 5d": 0.18, "Cu 3d": 0.11}}, "ground_state": {"method": "r²SCAN", "program": "our DFT code", "energy_above_hull_meV_per_atom": 6, "magnetic_order": "none"}, "notes_on_the_results": {"notes": ["Within 1.5 eV of the Fermi level the density of states, per eV and atom and averaged over about 0.1 eV, is highest (1.08) at +0.90 eV. Within 1.5 eV of the Fermi level it is lowest (0.22) at −1.15 eV."]}, "run_times": {"this_property": ["Our DFT code, r²SCAN single point with density of states (8 atoms, 9×9×9 k-mesh, 17×17×17 k-mesh for the density of states): 23 s on 16 vCPUs (AMD EPYC)."]}}